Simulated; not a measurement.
{"formula": "FrTlBr2", "space_group": "R-3m", "property": "effective masses", "method": {"name": "r²SCAN+rVV10 without spin–orbit coupling or phonons, as the bare bands' conductivity masses, averaged over each edge's carriers at 300 K", "program": "Our DFT code and BoltzTraP2 26.3.1", "known_error": "Without spin–orbit coupling, masses in compounds of Tl, Pb, Bi, Po or At can be far off, and in our tests on two lead chalcogenides were about four times the measured ones or more."}, "notes": ["A carrier's mass is the harmonic mean over directions.", "The distance to the next band is the least at one k-point, among the states within 0.1 eV of the edge.", "Spin–orbit coupling on its heavy atoms can change the masses markedly.", "Coordinates of k are in the reciprocal axes of the conventional cell.", "The remaining notes are on the crystal's structure and ground state.", "Nearly all the compounds of Fr from which the hull is built are copies of like elements' compounds, so a missing competing phase is likelier than usual.", "Without spin–orbit coupling, the gap in r²SCAN+rVV10 of a halide of Tl or Pb is typically about 10% too narrow.", "With spin–orbit coupling a gap in r²SCAN+rVV10 is usually too narrow, so it needn't be nearer the real one than the gap without."], "values": {"electron_mass_mₑ": 0.44, "electron_masses_by_direction_mₑ": {"in the ab plane": 0.4, "along c": 0.56}, "electron_density_of_states_mass_mₑ": 0.43, "effective_density_of_conduction_states_at_300_K_per_cm3": 7.1e+18, "conduction_bottom_at": "zone-boundary point k = (0, 0, 1.5)", "distance_to_the_next_conduction_band_eV": 1.79, "hole_mass_mₑ": 1.8, "hole_masses_by_direction_mₑ": {"in the ab plane": 1.7, "along c": 2.1}, "hole_density_of_states_mass_mₑ": 6.0, "effective_density_of_valence_states_at_300_K_per_cm3": 3.7e+20, "valence_top_at": "near k = (0.26, 0.26, 1.5)", "distance_to_the_next_valence_band_eV": 0.74}, "structure": {"cell": {"a": 4.919, "c": 24.242}, "sites": [["Fr", "3a", 0, 0, 0], ["Tl", "3b", 0, 0, 0.5], ["Br", "6c", 0, 0, 0.2398]], "relaxed_in": "r²SCAN+rVV10", "starting_structure": "a guess, made by putting other elements into another crystal's structure, with its cell estimated from like compounds, by learned potentials and a fit to DFT's volumes"}, "ground_state": {"method": "r²SCAN+rVV10", "program": "our DFT code", "energy_above_hull_meV_per_atom": 56, "magnetic_order": "none"}, "repeats": [{"of": "a calculation of effective masses", "report": ["Carrier masses, on the structure that our DFT code relaxed, by BoltzTraP2 on VASP's bands in r²SCAN+rVV10 without spin–orbit coupling, whose gap is 3.31 eV. They are averaged over the carriers in all of a band edge's valleys at 300 K, with one relaxation time. Below, k is in the reciprocal axes of the conventional cell.", "Electrons, whose edge lies at the zone-boundary point k = (0, 0, 1.5): 0.40 mₑ in the ab plane and 0.56 along c, with a harmonic mean of 0.44. Their density-of-states mass, with all bands and valleys, is 0.43 mₑ. At the edge's own wavevector, the next band lies 1.92 eV higher. Among the states within 0.1 eV of the edge, that vertical distance falls to about 1.79 eV.", "Holes, whose edge lies at a point near k = (0.26, 0.26, 1.5): 1.73 mₑ in the ab plane and 2.10 along c, with a harmonic mean of 1.84. Their density-of-states mass, with all bands and valleys, is 6.05 mₑ. At the edge's own wavevector, the next band lies 0.85 eV lower. Among the states within 0.1 eV of the edge, that vertical distance falls to about 0.74 eV.", "Each run chooses its own uniform k-mesh, which here has 338 points, so part of any difference from another run may be the mesh's."], "run_times": {"this_calculation": ["BoltzTraP2, band interpolation and Boltzmann transport (4 atoms, 2 bands, 544 irreducible k-points): 14 s on 4 vCPUs (AMD EPYC)."]}}], "run_times": {"this_property": ["Our DFT code, r²SCAN+rVV10 single point with band energies, 2 runs (4 atoms, 64 k-points): 18 s (bands at 42 k-points) and 18 s (bands at 18 k-points) on 4 vCPUs (Intel Xeon).", "Our DFT code, r²SCAN+rVV10 single point with band energies, 4 runs (4 atoms, 64 k-points): from 9 s (bands at 262 k-points) to 12 s (bands at 320 k-points) on 16 vCPUs (Intel Xeon), summing to 43 s.", "BoltzTraP2, band interpolation and Boltzmann transport (4 atoms, 2 bands, 544 irreducible k-points): 17 s on 4 vCPUs (AMD EPYC).", "Together these used 15 vCPU-minutes."]}}